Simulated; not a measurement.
{"formula": "Sr2Cu2SbP", "space_group": "P-6m2", "property": "plasma frequency and Fermi velocity", "method": {"name": "r²SCAN", "program": "Our DFT code and BoltzTraP2 26.3.1", "known_error": "In our tests on 28 metals, its plasma frequencies missed the measured ones by 13% in the median and were mostly too high, most of all in the magnets Fe and FeSn, at 1.7 and 2.6 times the measured."}, "notes": ["BoltzTraP2 interpolated the bands from 288 irreducible k-points. The sums over the Fermi surface are at 300 K, without spin–orbit coupling. The plasma frequency is Drude's, unscreened. All electrons are taken to have one mean free path λ, which isn't calculated. Correlations that make electrons heavier are left out."], "caution": "Some of these results are doubtful; see the notes after them.", "values": {"plasma_frequency_eV": 0.92, "rms_fermi_velocity_1e5_m_per_s": 2.64, "resistivity_times_mean_free_path_1e-16_ohm_m2": 183, "lowest_plasma_frequency_eV": 0.36, "highest_plasma_frequency_eV": 1.1, "resistivity_times_mean_free_path_along_best_axis_1e-16_ohm_m2": 134, "resistivity_times_mean_free_path_along_worst_axis_1e-16_ohm_m2": 711}, "structure": {"cell": {"a": 4.325, "c": 8.706}, "sites": [["Sr", "2g", 0, 0, 0.2363], ["Cu", "1c", "1/3", "2/3", 0], ["Cu", "1f", "2/3", "1/3", 0.5], ["Sb", "1d", "1/3", "2/3", 0.5], ["P", "1e", "2/3", "1/3", 0]], "relaxed_in": "r²SCAN", "starting_structure": "a calculated one from the Open Quantum Materials Database"}, "ground_state": {"method": "r²SCAN", "program": "our DFT code", "energy_above_hull_meV_per_atom": 52, "magnetic_order": "none"}, "repeats": [{"of": "a sum over the Fermi surface", "report": ["Fermi surface at 300 K, on the structure that our DFT code relaxed, by BoltzTraP2 on VASP's bands in r²SCAN without spin–orbit coupling.", "The plasma frequency is 1.07 eV in the ab plane and 0.36 along c, with a root mean square of 0.90. The root-mean-square velocity is 2.62 × 10⁵ m/s. On its own k-mesh and at 300 K, this sum has 0.11 states per eV and atom at the Fermi level.", "With one mean free path for all electrons, the resistivity times that path is 139 × 10⁻¹⁶ Ω m² in the ab plane and 735 along c, with a harmonic mean of 191.", "Each run chooses its own uniform k-mesh, which here has 4,851 points, so part of any difference from another run may be the mesh's."], "run_times": {"this_calculation": ["BoltzTraP2, band interpolation and Boltzmann transport, 3 runs (6 atoms, 4 bands): from 4 s (288 irreducible k-points) to 6 s (64 irreducible k-points) on 4 vCPUs, summing to 15 s."]}}], "notes_on_the_results": {"notes": ["The plasma frequency is 1.10 eV in the ab plane and 0.36 along c, with a root mean square of 0.92. On their own k-mesh, these sums have 0.11 states per eV and atom at the Fermi level.", "The resistivity times λ is 134 × 10⁻¹⁶ Ω m² in the ab plane and 711 along c, with a harmonic mean of 183.", "In this method it has few carriers, whose number rests on a slight overlap of the bands, so these figures are only rough.", "The remaining notes are on the crystal's structure and ground state.", "The ground state's bands, in r²SCAN, touch or overlap only slightly, and that functional can close a real gap."]}, "run_times": {"this_property": ["Our DFT code, r²SCAN single point with band energies, 2 runs (6 atoms, 405 k-points): 16 s (bands at 64 k-points) and 25 s (bands at 135 k-points) on 4 vCPUs (AMD EPYC).", "Our DFT code, r²SCAN single point with band energies, 3 runs (6 atoms, 405 k-points): from 9 s (bands at 288 k-points) to 13 s (bands at 320 k-points) on 16 vCPUs (AMD EPYC), summing to 35 s.", "BoltzTraP2, band interpolation and Boltzmann transport, 3 runs (6 atoms, 4 bands): from 4 s (64 irreducible k-points) to 4 s (288 irreducible k-points) on 4 vCPUs, summing to 12 s.", "Together these used 13 vCPU-minutes."]}}